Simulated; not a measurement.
{"formula": "Ac2RuO5", "space_group": "I4/m", "property": "relaxed structure and formation energy", "method": {"name": "r²SCAN", "program": "dft", "known_error": "On oxides and halides in our tests, it missed measured formation enthalpies by 0.07 eV per atom and volumes by 1% on average."}, "notes": ["A learned potential took the relaxation's first steps, and DFT finished it. No distortion of lower symmetry was looked for, except any that an order of spins or orbitals brings, so the crystal may be unstable against one.", "The values with spin–orbit coupling rest on a further run, with no atom moved and the spins started along c. All the others leave it out.", "The hull is built from a list of measured and predicted phases of these elements, in the same method. Most of those were relaxed by a learned potential and then loosely by DFT, which in a few left the potential's cell as it was.", "In our tests the cohesive energies of 22 transition metals missed by 0.4 eV per atom on average, and a compound carries its elements' errors in proportion.", "A label such as O1 counts that element's sites, in the structure's order.", "The formation energy is relative to fcc Ac, hcp Ru and O₂ molecules.", "Actinium has no stable isotope, so this crystal is radioactive.", "Its gap is called direct or indirect in the zone of the magnetic cell, which is twice as large as the crystal's primitive cell and folds its bands.", "The magnetic orders were compared without spin–orbit coupling, which is strong on Ru, and can change which is lowest.", "r²SCAN can choose the wrong magnetic order, or give one to a crystal that really has none."], "caution": "Some of these results are doubtful; see the notes after them.", "structure": {"cell": {"a": 9.194, "c": 6.145}, "sites": [["Ac", "8h", 0.1066, 0.315, 0], ["Ru", "4e", 0, 0, 0.321], ["O", "4d", 0, 0.5, 0.25], ["O", "16i", 0.0912, 0.8182, 0.2487]], "relaxed_in": "r²SCAN", "before_relaxation": {"source": "a guess, made by putting other elements into another crystal's structure, and relaxing or resizing it with learned potentials", "space_group": "I4/m", "cell": {"a": 9.06, "c": 6.188}, "sites": [["Ac", "8h", 0.1104, 0.3154, 0], ["Ru", "4e", 0, 0, 0.3239], ["O", "4d", 0, 0.5, 0.25], ["O", "16i", 0.091, 0.8159, 0.2446]]}}, "values": {"formation_energy_eV_per_atom": -2.787, "energy_above_hull_meV_per_atom": 0, "cohesive_energy_eV_per_atom": 6.23, "band_gap_eV": 1.25, "gap_is_direct": false, "least_direct_gap_eV": 1.32, "density_g_per_cm3": 8.12, "volume_Å3_per_atom": 16.23, "magnetic_order": "antiferromagnetic", "kind_of_order_is_decided_in_this_method": true, "net_moment_μB_per_formula_unit": 0.0, "formation_energy_with_spin_orbit_eV_per_atom": -2.784, "band_gap_with_spin_orbit_eV": 1.23, "dimensions_of_bonding": 3, "is_polar": false, "nearest_neighbours_Å": {"Ru–O": 1.92, "Ac–O": 2.49}, "neighbours": {"Ac": "8 O at 2.49 to 2.67 Å [AcO₈ cube]", "Ru": "4 O at 1.92 Å and 1 Ru at 2.20 Å [RuO₄, all to one side, with angles of 87 and 153°]", "O1": "4 Ac at 2.49 Å", "O2": "1 Ru at 1.92 Å and 3 Ac (1 at 2.63, 1 at 2.65 and 1 at 2.67 Å)"}, "shortest_distances_of_other_pairs_Å": {"Ac–Ru": 3.64, "Ac–Ac": 3.93}, "lowest_mixture_of_other_formulas": [{"formula": "Ac5Ru2O12", "space_group": "C2/m", "share_of_atoms": 0.91, "formation_energy_eV_per_atom": -2.871, "structure_is_by_analogy": true}, {"formula": "Ac4Ru6O19", "space_group": "I23", "share_of_atoms": 0.077, "formation_energy_eV_per_atom": -2.134, "structure_is_by_analogy": true}, {"formula": "Ru", "share_of_atoms": 0.013}], "energy_above_that_mixture_meV_per_atom": -11}, "notes_on_the_results": {"notes": ["Through its 8 O, Ac shares edges with 9 Ac and 2 Ru, and corners with 2 Ru. Through its 4 O, Ru shares edges with 4 Ac, and corners with 4 Ac.", "Another structure of this formula, one built by analogy with a form of Sm₂ReO₅, in space group P4/n, lies 12 meV per atom above the crystal.", "The relaxed crystal is itself among the listed phases, one built by analogy with a form of La₂RuO₅.", "Without a U, the gap in r²SCAN of a compound with moments on an open d shell can be several times too narrow."]}, "run_times": {"relaxation_and_ground_state": ["The learned potential PET-MAD, first guess at the structure, which DFT may not use (16 atoms): 12 s on 4 vCPUs (AMD EPYC).", "r²SCAN single point, 10 runs (16 atoms): from 23 s (45 k-points, light settings) to 84 s (4×4×4 k-mesh, spin-polarised, light settings) on 4 vCPUs, summing to 10 min.", "r²SCAN single point, 12 runs (spin-polarised): from 14 s (32 atoms, 24 k-points, light settings) to 97 s (32 atoms, 80 k-points) on 16 vCPUs, summing to 7.4 min.", "r²SCAN relaxation, 7 runs: from 28 s (16 atoms, 160 k-points, spin-polarised, 2 steps) to 2.1 min (32 atoms, 16 k-points, spin-polarised, 5 steps) on 16 vCPUs, summing to 9.8 min.", "r²SCAN single point with band energies, 3 runs (32 atoms, spin-polarised): from 43 s (16 k-points, bands at 9 k-points) to 1.7 min (80 k-points, bands at 26 k-points) on 16 vCPUs (AMD EPYC), summing to 3.6 min.", "r²SCAN+SOC single point with band energies (32 atoms, 16 k-points, bands at 9 k-points): 7.0 min on 16 vCPUs (AMD EPYC).", "Together these used 8.1 vCPU-hours."]}}